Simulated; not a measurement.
{"formula": "Cs2NaC6N9", "space_group": "P6_3/m", "property": "surface energy and band edges", "of": {"face": "(2 1 -3 0)", "terminations": ["0.5 N (out of 2 N), with C at 0.32 Å, N (out of CN2) at 0.53 Å, 0.5 N (out of NaN) at 1.16 Å, C at 1.45 Å, N (out of CN2) at 1.66 Å, Cs at 1.94 Å, half a plane of N at 2.29 Å and C at 2.61 Å beneath it as cut", "half a plane of N, with C at 0.32 Å, CN (out of CN2) at 0.57 Å, N at 1.03 Å, NaN0.5 (out of NaN) at 1.17 Å, N at 1.32 Å, C at 1.46 Å, CN (out of CN2) at 1.71 Å, Cs at 1.94 Å, 1.5 N (out of 2 N) at 2.32 Å and C at 2.62 Å beneath it as cut"]}, "method": {"name": "r²SCAN on a slab, with HSE06 for the band edges that are marked so", "program": "dft", "known_error": "In our tests on ten faces, ionisation energies were on average 0.4 eV off in HSE06 and 0.8 in r²SCAN, and up to 1.1 and 1.7 too low (MgO), and seven faces' affinities 0.3 and 0.4 eV off on average, and up to 0.9 and 1.2; the surface energy is untested."}, "notes": ["The band edges are the crystal's own, and leave out the face's states in the gap, which either side may hold.", "The cut isn't flat, but goes round some atoms.", "The cut breaks 17.6 Cs–N (3.25 to 3.78 Å), 6.6 Cs–C (3.64 Å) and 2.9 Na–N (2.47 Å) bonds per nm², for the two new faces together.", "The slab's two sides differ, so its energy and stress are their means, and any pair of numbers is in the order of the terminations.", "The slab is bare and stoichiometric. A learned potential (PET-OMat) chose its cut and starting positions, from which r²SCAN relaxed it, with its middle held. A reconstruction may have been missed.", "The remaining notes are on the crystal's structure and ground state.", "The gap in r²SCAN is typically 20 to 30% too narrow, by our tests."], "caution": "Some of these results are doubtful; see the notes after them.", "values": {"mean_surface_energy_J_per_m2": 0.18, "ionisation_energy_eV": [6.47, 6.57], "electron_affinity_eV": [1.54, 1.64], "ionisation_energy_hse06_eV": [7.03, 7.12], "electron_affinity_hse06_eV": [1.29, 1.39], "filled_surface_states_above_valence_top_eV": 0.78, "mean_tensile_surface_stress_averaged_over_directions_N_per_m": -0.1, "outer_atoms_move_out_from_slab_middle_A": [{"N": 0.24}, {"N": {"least": -0.84, "greatest": -0.02}}]}, "structure": {"cell": {"a": 7.01, "c": 14.721}, "sites": [["Cs", "4f", "1/3", "2/3", 0.0716], ["Na", "2b", 0, 0, 0], ["C", "12i", 0.1442, 0.3403, 0.6726], ["N", "6h", 0.357, 0.2907, 0.25], ["N", "12i", 0.13, 0.8025, 0.5984]], "relaxed_in": "r²SCAN", "starting_structure": "a calculated one from the Materials Project", "slab": {"atoms": 288, "thickness_A": 18.4, "surface_cell": {"a": 14.72, "b": 18.55, "gamma": 90.0}}}, "ground_state": {"method": "r²SCAN", "program": "dft", "energy_above_hull_meV_per_atom": 118, "magnetic_order": "none"}, "notes_on_the_results": {"notes": ["Relaxing moves N atoms by up to 1.2 Å, so the values are of a face that has rearranged, and may no longer end as it was cut.", "Another cut of this face gives 0.18 J/m²."]}, "run_times": {"this_property": ["The learned potential PET-OMat, first guess at the structure, which DFT may not use (36 atoms): 16 s on 4 vCPUs (AMD EPYC).", "The learned potential PET-OMat, screening and relaxations of candidate slabs, 6 runs: from 11 s (at most 128 atoms) to 21 min (at most 200 atoms, 6 faces) on 16 vCPUs (AMD EPYC), summing to 63 min.", "r²SCAN relaxation in a fixed cell, 10 runs (cell with vacuum): from 36 s (108 atoms, 6 k-points, 4 steps) to 4.5 min (288 atoms, 2 k-points, 8 steps) on 16 vCPUs (AMD EPYC), summing to 23 min.", "r²SCAN single point, 22 runs: from 11 s (72 atoms, 2 k-points, cell with vacuum) to 16 min (108 atoms, 32 k-points, cell with vacuum) on 16 vCPUs, summing to 59 min.", "r²SCAN single point, 3 runs (36 atoms): from 41 s (24 k-points) to 50 s (30 k-points) on 4 vCPUs (Intel Xeon), summing to 2.3 min.", "r²SCAN single point with band energies, 5 runs (cell with vacuum): from 48 s (108 atoms, 6 k-points, bands at 14 k-points) to 11 min (288 atoms, 4 k-points, bands at 9 k-points) on 16 vCPUs, summing to 25 min.", "r²SCAN single point with band energies (36 atoms, 18 k-points, bands at 1 k-point): 23 s on 4 vCPUs (Intel Xeon).", "HSE06 single point, 6 runs: from 22 s (36 atoms, 18 k-points) to 12 min (180 atoms, 1 k-point, cell with vacuum) on 16 vCPUs, summing to 18 min.", "Together these used 50 vCPU-hours.", "These runs were for 7 cuts of its faces together."]}}